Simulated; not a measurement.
{"formula": "LiSrLaO3", "space_group": "Pnma", "property": "spin–orbit splittings at the band edges", "method": {"name": "r²SCAN with spin–orbit coupling", "program": "dft", "known_error": "In our tests on 11 semiconductors with no atom heavier than tellurium, r²SCAN's split-off energies were typically 5% under the measured ones (in Carrier and Wei, arXiv:cond-mat/0403409), while its gaps are usually too narrow, and its spin splittings have had only one test against measurement (Sakano et al., arXiv:1205.3005)."}, "notes": ["The bands, and so the gap, were made self-consistent with spin–orbit coupling, with no atom moved.", "The crystal has an inversion, which with time reversal keeps every level twofold, so no band's spins are split.", "The remaining notes are on the crystal's structure and ground state.", "The gap in r²SCAN is typically 20 to 30% too narrow, by our tests."], "structure": {"cell": {"a": 6.897, "b": 3.582, "c": 13.442}, "sites": [["Li", "4c", 0.1272, 0.25, 0.1358], ["Sr", "4c", 0.0857, 0.25, 0.7183], ["La", "4c", 0.2467, 0.25, 0.4575], ["O", "4c", 0.0051, 0.25, 0.9025], ["O", "4c", 0.1834, 0.25, 0.2783], ["O", "4c", 0.3677, 0.25, 0.0631]], "relaxed_in": "r²SCAN", "starting_structure": "a calculated one from the Open Quantum Materials Database"}, "values": {"r²SCAN_gap_without_the_coupling_eV": 3.86, "r²SCAN_gap_with_the_coupling_eV": 3.85, "valence_top_at": "Γ", "conduction_bottom_at": "Γ", "valence_spin_splitting_meV": 0, "valence_spin_splitting_coefficient_α_eV_Å": 0, "conduction_spin_splitting_meV": 0, "conduction_spin_splitting_coefficient_α_eV_Å": 0}, "ground_state": {"method": "r²SCAN", "program": "dft", "energy_above_hull_meV_per_atom": 0, "magnetic_order": "none"}, "notes_on_the_results": {"notes": ["Without the coupling, neither edge is a threefold level that lies clear of the other bands, so no split-off energy is given."]}, "run_times": {"this_property": ["r²SCAN+SOC single point with band energies (24 atoms, 30 k-points, with a search for the band edges over many further k-points): 51 s on 16 vCPUs (Intel Xeon)."]}}